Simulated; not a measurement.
{"film": "amorphous InGaZnO₄ (cooled at 270 K/ps)", "defect": "one added H", "method": "Plane-wave PAW DFT in VASP 6.6.1, with the potentials In_d, Ga_d_GW, Zn, O and H, at 450 eV, in a periodic amorphous cell of about 72 metal atoms, made self-consistent at the one k-point (¼, ¼, ¼). Each run begins with a rough one in PBEsol, which in a charged cell gives a BRMIX warning, as it starts from neutral atoms. Every run is a single point at a structure that r²SCAN relaxed in our DFT code, in a cell that a learned potential had quenched. A defect's structure is a minimum from a search about one site. It needn't be the lowest there, nor its charge the stable one. The cell has one defect for about 100 O, and a uniform background cancels any charge. Its O are matched to the perfect film's by the least movement, which also names any vacant site, and a distance from the defect is from the nearest of that site and its H. r²SCAN and LAK are meta-GGAs, and HSE06 is a screened hybrid. A shift is a core electron's binding energy, as XPS sees it, less its element's mean in the perfect cell. An initial-state shift has no hole, and is that of the depth of r²SCAN's 1s level, for the metals too. A shift with the hole comes from the cost in total energy of taking an electron from one atom's O 1s, In 3d, Ga 2p or Zn 2p shell and out of the cell, while the valence electrons relax, without spin, and the atoms and the other core electrons are held. That cost less the 1s level's depth is set against its mean over eight O, or two atoms of that metal, drawn at random from the perfect cell, and the difference is added to the initial-state shift. A defect's cell is aligned with the perfect one on the levels of the half of the atoms that lie furthest from the defect. The atoms described are any hydroxyl's O, the nearest metal to any H on metal and, where electrons are trapped, the nearby metal or pair of metals whose spheres gain most s electrons in r²SCAN. Beside an H, those must also match the metals that hold the electrons in our DFT code. If that leaves no O or no metal, the most changed one is added, which is that within 4 Å whose 1s level the defect moves most, up or down. In, Ga and Zn count as bonded to O within 2.65, 2.35 and 2.5 Å, and to H within 2.45, 2.2 and 2.25, and H to O within 1.3.", "film's_making": "The film is modelled by 8 cubic, periodic and stoichiometric cells of 168 atoms, with no surface and no hydrogen of their own. A learned potential cooled each from a melt, at 270 K/ps from 1,900 to 700 K, at no pressure. r²SCAN relaxed the cells to zero pressure, though a cube keeps a shear stress of about 1 GPa, and aged them: it put a vacancy (neutral, and +2) or a proton at each O, or a hydride beside each metal atom, relaxed, undid that and relaxed again, and kept any form that was over 0.04 eV lower with no O–O or metal–metal bond. A wider search can still find lower ones. A sputtered or ALD film isn't made so, and its structure may differ.", "known_errors": "An initial-state shift can have the wrong sign beside a defect: in our first 450 or so defects, r²SCAN's hole added 0.4 to 1.0 eV at a hydroxyl, and took 0.3 to 1.0 eV from a metal with trapped electrons, 0.2 ± 0.1 from a hydride's metal and 0.1 ± 0.2 from an O beside a vacancy. Beside a charged defect that was alone, with no free carriers, the shifts would be roughly 0.2 eV higher for each positive charge and lower for each negative one, which can be 100% of them, and that isn't added. The few drawn atoms leave the zero of the shifts with a hole unsure by about 0.04 eV, or 8% of a shift of 0.5 eV. In five defects' cells, a cutoff of 600 eV or four k-points moved r²SCAN's shifts by at most 0.01 eV, or 2% of their mean size. Between gases, such shifts were within about 5% of those of PySCF with all electrons, though each metal had only two or three gases. No larger cell was tried, and no second code has repeated a film.", "lab_check": "Against hydroxyls' measured O 1s shifts in eight crystalline hydroxides and oxyhydroxides, r²SCAN's were 14% (0.16 eV) off on average, mostly too small, which passes our bar of 25%. LAK's and HSE06's were 12% off. In amorphous InGaZnO₄, ZnGa₂O₄ and ZnAl₂O₄, seven separations of O 1s from a metal's line, less the same in that metal's own oxide, were 92% (0.23 eV) off in r²SCAN, which misses that bar, though the sources themselves scatter by 0.1 to 0.3 eV. The shifts of metal–metal bonds in GaSe and InSe had the right sign and were 33% too small, but are too few for a test. No shift at a vacancy or a hydride was checked.", "series": "XPS shifts: added H atoms in amorphous InGaZnO₄ (cooled at 270 K/ps)", "cell": {"name": "cell 8, site 81", "atoms_with_no_defect": "In24 Ga24 Zn24 O96", "side_Å": 12.96, "film's_density_g/cm³": 5.75}, "charge": "−1", "hydrogen_is": "a hydroxyl", "atoms_within_4_Å_of_the_defect_or_described_below,_by_their_numbers_in_this_cell,_xyz_in_Å": "H 168: 0.00 0.00 0.00; O 82: -0.58 -0.12 0.77; O 113: 1.59 -0.81 -0.48; Zn 58: 1.91 1.14 -0.49; In 17: 1.18 -1.59 1.50; O 81: -1.85 -0.20 -1.75; In 13: -1.66 -1.99 -0.06; O 147: 1.10 2.38 0.72; O 133: 0.70 1.30 -2.30; In 1: -2.41 1.24 -0.42; In 16: -0.18 1.73 2.34; O 132: 1.54 0.11 2.71; Ga 33: -0.62 0.22 -3.17; O 97: 0.09 -3.24 0.62; Ga 32: 2.19 -1.64 -1.96; O 130: -2.18 2.08 1.52; O 104: -1.24 3.11 -0.79; O 159: 0.77 -1.62 -3.19; O 80: 3.63 0.79 0.40; O 118: -1.62 -2.87 -2.01; In 14: -3.59 -1.02 2.09", "about_this_form": ["Its H is bonded as at charge +1, and metals nearby trap the two further electrons. Except in Ga-rich films with no In, such forms nearly always lie over their site's form at +1 in HSE06, even with the Fermi level at the conduction edge."], "atoms": [{"line": "O 1s of atom 82", "is": "a hydroxyl's O", "neighbours_(and_how_many_O_each_metal_has)": "In at 2.31 Å (4 O), In at 2.40 Å (6 O), In at 2.46 Å (7 O), In at 2.57 Å (6 O); H at 0.976 Å", "from_the_defect_Å": 0.98, "in_the_perfect_film": "In at 2.03 Å (5 O), In at 2.15 Å (5 O), In at 2.28 Å (6 O)", "moved_from_there_Å": 1.2, "initial-state_shift_in_r²SCAN_eV": 0.57, "of_which_the_change_from_the_perfect_film_eV": 0.6, "shift_with_the_hole_eV": {"r²SCAN": 1.0, "LAK": 1.12, "HSE06": 0.96}}, {"line": "In 3d of atom 13", "is": "a metal with a share of the trapped electrons", "neighbours": "O at 2.15, 2.25, 2.31 and 2.47 Å; nearest metal In at 3.02 Å", "from_the_defect_Å": 2.59, "in_the_perfect_film": "O at 2.03, 2.05, 2.20, 2.20 and 2.24 Å; nearest metal In at 3.08 Å", "moved_from_there_Å": 0.93, "s_electrons_gained_in_r²SCAN": 0.19, "initial-state_shift_in_r²SCAN_eV": 0.51, "of_which_the_change_from_the_perfect_film_eV": 0.03, "shift_with_the_hole_eV": {"r²SCAN": -0.14, "LAK": -0.13, "HSE06": -0.21}}, {"line": "In 3d of atom 14", "is": "a metal with a share of the trapped electrons", "neighbours": "O at 2.05, 2.12, 2.17 and 2.18 Å; nearest metal In at 3.05 Å", "from_the_defect_Å": 4.28, "in_the_perfect_film": "O at 2.05, 2.12, 2.15, 2.18 and 2.22 Å; nearest metal In at 3.25 Å", "moved_from_there_Å": 0.24, "s_electrons_gained_in_r²SCAN": 0.06, "initial-state_shift_in_r²SCAN_eV": 0.11, "of_which_the_change_from_the_perfect_film_eV": 0.31, "shift_with_the_hole_eV": {"r²SCAN": -0.34, "LAK": -0.42, "HSE06": -0.37}}], "other_atoms_within_4_Å": {"columns": "the atom (and its neighbours), its distance from the defect in Å, its initial-state shift in r²SCAN, and the change in that from the perfect film, in eV", "rows": ["O 113 (InGaZn, was In2GaZn) 1.85 -0.14 -1.06", "Zn 58 (4 O) 2.28 0.05 -0.16", "In 17 (6 O, was 5 O) 2.48 0.15 -0.39", "O 81 (In3Ga) 2.55 0.23 -0.22", "O 147 (InGaZn) 2.72 -0.14 -0.06", "O 133 (InGaZn2) 2.73 0.11 -0.13", "In 1 (6 O) 2.74 0.25 0.10", "In 16 (7 O, was 6 O) 2.92 0.02 0.03", "O 132 (In2GaZn) 3.12 -0.27 -0.25", "Ga 33 (5 O, was 4 O) 3.24 0.50 -0.10", "O 97 (In3Zn) 3.30 0.68 -0.17", "Ga 32 (4 O) 3.37 0.18 -0.50", "O 130 (In2GaZn) 3.37 -0.22 0.04", "O 104 (In2GaZn) 3.44 -0.55 0.01", "O 159 (Ga3Zn, was Ga2Zn) 3.66 0.54 -0.04", "O 80 (InGaZn) 3.74 -0.41 -0.24", "O 118 (In2Ga) 3.86 -0.27 -0.51"]}, "initial-state_shifts_in_r²SCAN_of_the_cell's_95_O_other_than_a_hydroxyl's": {"mean_change_from_the_perfect_film_of_the_11_within_4_Å_eV": -0.24, "greatest_eV": {"here": 0.83, "at_the_same_sites_in_the_perfect_film": 0.92}, "number_over_+0.8_eV": {"here": 2, "at_the_same_sites_in_the_perfect_film": 5}}, "rough_addition_to_the_shifts_beside_the_defect_if_it_were_alone,_with_no_background_or_free_carriers,_as_a_point_charge_in_the_film's_calculated_static_permittivity_eV": -0.21, "mean_seconds_for_one_hole_on_16_vCPUs,_with_the_last_two_starting_from_r²SCAN's_orbitals": {"the start in PBEsol": 237, "r²SCAN": 434, "LAK": 502, "HSE06": 2838}, "run_times": ["r²SCAN ground state, with core levels and field gradients, in VASP, 2 runs (168 to 169 atoms): 765 to 784 s each on 16 vCPUs (AMD EPYC, Intel Xeon).", "single points with a core hole in r²SCAN, then LAK, then HSE06, in VASP, 3 runs (169 atoms): 3,268 to 4,942 s each on 16 vCPUs (AMD EPYC, Intel Xeon).", "LAK ground state, with core levels and field gradients, in VASP (169 atoms): 716 s on 16 vCPUs (Intel Xeon).", "HSE06 ground state, with core levels and field gradients, in VASP (169 atoms): 3,697 s on 16 vCPUs (AMD EPYC)."]}